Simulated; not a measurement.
{"step": "AlH(CH3)2* → AlH(CH3)* + CH3*", "face": "Al₃Ta(110)", "about": "Part of a network of reactions for the thermal atomic layer deposition of Al3Ta on itself. The slab was cut from the crystal at rev-vdW-DF2's lattice (a = 3.846, c = 8.550 Å), and is 8.1 Å thick, with its lowest 57% of atoms held and Al outermost. In rev-vdW-DF2 it had the lowest surface energy of 23 endings of 9 low-index faces that aren't polar, each in its smallest cell, at chemical potentials midway between those of the film's equilibria with its two neighbouring solids. In rev-vdW-DF2's tests of this slab with Cl, CO and an adatom, a finer k-mesh than the energies' moved an energy of adsorption by up to 0.01 eV (0.7%), a wider cell (where the site was the same) by 0.01 eV (0.6%), and more held layers by 0.04 eV (2.3%), where the percentages are of those energies' mean size.", "method": "Plane-wave PAW DFT in our DFT code. rev-vdW-DF2 made the structures and vibrations, from starts that learned potentials proposed, and r²SCAN+rVV10, optB88-vdW and RPBE are single points on those structures. optB88-vdW is close kin to rev-vdW-DF2, so their agreement shows little, and RPBE has no dispersion, so it binds large fragments too weakly. A star marks what is adsorbed. Each fragment is alone in its cell on a clean face, where a film that grows is crowded and rough. Energies are electronic, with no zero-point energy unless they say so. The slab is Al66Ta18, with its lowest 48 atoms held, in a cell of 1.40 nm² by 25 Å, with a dipole correction. Its k-mesh is 2×2 shifted for structures and 3×3 for energies, which are extrapolated from a Gaussian smearing of 0.2 eV. Each energy had a search for lower electronic states. rev-vdW-DF2's also tested for a magnet, and the other methods have spin only where it found one. Wavenumbers are with the slab held still, so by the reduced mass the stretch of a bond to one of its atoms is too low, by up to about half where that atom is much the lighter. Reactants and products are each at their lowest found, and apart, from runs that aren't among those timed here. For a metal complex that any cycle doses, a whole silane, H2, O2, O3 and N2O, that is only among the forms in which it lands from the gas. Free molecules and solids were relaxed in rev-vdW-DF2 too, in cells and meshes of their own, and each method has one cutoff for them and the slab. Atoms count as bonded within 1.22 times the sum of their covalent radii plus 0.1 Å, and hollows of different stacking aren't told apart.", "search": "The learned potential PET-MAD began 18 scans and 40 guesses with the bonds half made, and refined the lowest, which it also tried at 24 other places. Another learned potential climbed from 32 copies of the lowest tops. DFT tried 1 of the lowest paths, and a lower one may exist. Moves between sites and conformers are taken to be faster than the step. One calculator jumped between all these structures, which is the likely cause of any warning on its trajectory's energy.", "known_errors": ["Against 15 barriers of small molecules on Ru, Rh, Ir and NiAl, derived from measurements (three are those of functionals that match molecular beams, one of them RPBE), the mean absolute error was 0.41 eV (46% of the mean size) in rev-vdW-DF2, 0.50 (55%) in r²SCAN+rVV10, 0.35 (39%) in optB88-vdW and 0.16 (18%) in RPBE. On average rev-vdW-DF2 put the 7 from the gas 0.56 eV (77%) too low, the 5 splittings on the surface 0.29 eV (31%) too low and the 3 recombinations 0.28 eV (22%) too high. In rev-vdW-DF2, 29 differences between them of over 0.2 eV (0.87 on average) were 58% off, and 86% had the right sign. So rev-vdW-DF2 missed our pass mark (0.2 eV and 25%, with differences under 50% off and 85% right in sign). RPBE met it. Trends between faces are barely tested. No measured case had a halogen, a precursor or a large ligand, or was on Mo or a silicide.", "In all 26 whole reactions that were checked against tabulated enthalpies (of metal halides, carbonyls and RuO₄), all four methods put the way from the gaseous precursor to the film too far uphill, by a mean 1.6 to 1.9 eV a molecule (47% to 57% of the mean size). Their spread doesn't show this error, and how it's shared among the steps is unknown.", "A random 162 steps were searched again on PET-MAD alone, about three times as hard and from another seed. In rev-vdW-DF2 its top was over 0.1 eV lower (about 14% of a typical barrier) in 24, and that much higher in 11. Only 10 of the lower ones were converged saddles that lead to the products, and those were at most 0.5 eV lower.", "As a test of the program alone, VASP made r²SCAN+rVV10 single points on the same structures for 1099 steps of smaller fragments without spin. Its barriers differed from our DFT code's by a mean 0.004 eV (0.6% of their mean size), and by at most 0.03."], "outcome": "The top is a saddle that was converged on DFT's forces, with a negative curvature along its mode. DFT relaxations from its two sides gave the structures before and after it. Those could stop at 0.05 eV/Å, so either may be a shelf and no true minimum.", "top_above_the_reactants_eV": {"r²SCAN+rVV10": 0.54, "optB88-vdW": 0.53, "RPBE": 0.49}, "top_above_the_free_molecule_eV": {"r²SCAN+rVV10": -1.41, "optB88-vdW": -1.12, "RPBE": -0.52, "signs": "agree"}, "reaction_energy_eV": {"rev-vdW-DF2": 0.29, "r²SCAN+rVV10": 0.41, "optB88-vdW": 0.27, "RPBE": 0.15, "range": "0.26 eV, 93% of their mean size (0.14 eV without RPBE)", "signs": "agree"}, "rates": {"about": "By transition-state theory, at kT/h over the highest in free energy of the top and the two sides, with no tunnelling, diffusion or count of equivalent paths. Where two fragments meet, a constant is per site, and is to be multiplied by both coverages. The adsorbate's atoms vibrate harmonically on a rigid slab, with imaginary modes and those under 50 cm⁻¹ raised to that, which understates the entropy of what is loosely bound.", "°C": [200, 300, 400], "forward": {"rev-vdW-DF2_zero_point_change_to_the_top_eV": -0.05, "rev-vdW-DF2_prefactor_over_the_top_at_300_°C_per_s": "9.4e+12", "log10_rate_constant_per_s": {"rev-vdW-DF2": [8.1, 9.0, 9.6], "r²SCAN+rVV10": [7.7, 8.7, 9.4], "optB88-vdW": [7.8, 8.8, 9.4], "RPBE": [8.2, 9.1, 9.7], "range": [0.5, 0.4, 0.3], "range_without_RPBE": [0.4, 0.3, 0.2]}}, "backward": {"rev-vdW-DF2_zero_point_change_to_the_top_eV": -0.02, "rev-vdW-DF2_prefactor_over_the_top_at_300_°C_per_s": "4.7e+11", "log10_rate_constant_per_s": {"rev-vdW-DF2": [9.5, 9.9, 10.2], "r²SCAN+rVV10": [10.5, 10.7, 10.9], "optB88-vdW": [9.1, 9.6, 9.9], "RPBE": [8.3, 8.9, 9.3], "range": [2.2, 1.8, 1.6], "range_without_RPBE": [1.4, 1.1, 1.0]}}, "from_the_gas": {"about": "Of an ideal gas that is trapped at every collision, and then either leaves or takes this step, on 15 sites a nm².", "collisions_per_site_and_s_at_10_Pa": [11000.0, 9600.0, 8900.0], "log10_chance_per_collision": {"rev-vdW-DF2": [0.0, 0.0, 0.0], "r²SCAN+rVV10": [0.0, 0.0, 0.0], "optB88-vdW": [0.0, 0.0, 0.0], "RPBE": [-0.4, -1.0, -1.5], "range": [0.4, 1.0, 1.5], "range_without_RPBE": [0.0, 0.0, 0.0]}}}, "in_rev-vdW-DF2": {"apart": {"AlH(CH3)2*": "Al to 2 Al and 1 Ta; C to 1 Al; H to 1 Al", "AlH(CH3)*": "Al to 3 Al and 1 Ta; H to 1 Al", "CH3*": "C to 1 Al"}, "along_the_path": {"before": {"eV_against_the_top_on_the_structures_mesh": -0.48, "parting_Al1–C6_Å": 2.21, "bonded": "Al to 2 Al and 1 Ta; C to 1 Al; H to 1 Al"}, "top": {"eV_against_the_top_on_the_structures_mesh": 0.0, "parting_Al1–C6_Å": 3.59, "bonded": "Al to 3 Al and 1 Ta; C to 2 Al; H to 1 Al"}, "after": {"eV_against_the_top_on_the_structures_mesh": -0.26, "parting_Al1–C6_Å": 4.74, "bonded": "Al to 3 Al and 1 Ta; C to 1 Al; H to 1 Al"}}, "at_the_top": {"bonds_to_the_slab_Å": {"Al1–Al(s)": [2.63, 2.96, 2.98], "Al1–Ta(s)": [2.67], "C6–Al(s)": [2.18, 2.27], "H10–Al(s)": [1.74]}, "own_bonds_Å": {"Al1–C2": 1.97, "Al1–H10": 1.82}, "bader_charge_e": -1.14, "bader_charges_e": {"Al1": 1.26, "C2": -0.71, "C6": -0.86}, "work_function_eV": {"clean": 4.01, "with_it": 3.89}, "d_band_centre_of_the_bonded_atoms_when_clean_eV": 0.47, "largest_move_of_a_slab_atom_Å": 0.17, "wavenumbers_cm-1": "34i 69 88 111 119 139 203 215 224 344 417 461 612 615 625 640 1095 1169 1172 1342 1362 1368 1392 1396 2858 2887 2924 3002 3006 3007", "structure_Å": "Al1 0.00 0.00 1.40; C2 -0.45 0.52 3.24; H3 0.43 0.96 3.74; H4 -0.76 -0.36 3.84; H5 -1.26 1.26 3.27; C6 -3.13 -1.70 1.86; H7 -3.18 -0.68 2.27; H8 -3.94 -2.31 2.30; H9 -2.24 -2.21 2.29; H10 1.02 -1.46 1.77; Ta(s) -0.36 0.19 -1.24; Al(s) 1.09 -2.03 0.13; Al(s) 1.04 2.38 -0.01; Al(s) -1.79 -1.96 0.04; Al(s) -4.38 -1.93 0.08"}}, "run_times": ["a search for a fragment's poses with the learned potential PET-MAD (94 atoms): 1,021 s on 16 vCPUs (Intel Xeon).", "a search for a step's saddles with the learned potential PET-MAD (94 atoms): 1,071 s on 16 vCPUs (AMD EPYC).", "rev-vdW-DF2 search for a saddle and its ends in our DFT code, with the learned potential PET-MAD choosing the steps, 2 runs (94 atoms): 95 to 465 s each on 16 vCPUs (AMD EPYC).", "rev-vdW-DF2 relaxation of a slab in our DFT code (84 atoms): 35 s on 16 vCPUs (AMD EPYC).", "rev-vdW-DF2 single point on a slab in our DFT code, with a search for lower electronic states, 3 runs (84 to 94 atoms): 18 to 515 s each on 16 vCPUs (AMD EPYC, Intel Xeon).", "r²SCAN+rVV10 single point on a slab in our DFT code, with a search for lower electronic states, 2 runs (84 to 94 atoms): 126 to 127 s each on 16 vCPUs (AMD EPYC).", "optB88-vdW single point on a slab in our DFT code, with a search for lower electronic states, 2 runs (84 to 94 atoms): 29 to 62 s each on 16 vCPUs (AMD EPYC).", "RPBE single point on a slab in our DFT code, with a search for lower electronic states, 2 runs (84 to 94 atoms): 28 to 44 s each on 16 vCPUs (AMD EPYC).", "searches for saddles and their ends with a learned potential, and not DFT (94 atoms): 31 s on one shared H100.", "rev-vdW-DF2 force constants of an adsorbate by finite differences in our DFT code, 2 runs (94 atoms): 443 to 549 s each on 16 vCPUs (AMD EPYC)."]}